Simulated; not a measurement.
{"formula": "MnAlGe", "space_group": "P4/nmm", "property": "electric field gradients and quadrupole couplings", "method": {"name": "r²SCAN", "program": "dft", "known_error": "In our tests on 74 crystals, none a known magnet or with a U, 83 quadrupole couplings lay typically 10% from the measured ones, but small ones can be far off, and in four salts with nearly degenerate d orbitals Fe's Mössbauer splittings were mostly 1.6 to 3 times too large."}, "notes": ["The gradients are for atoms at rest. Vzz is the tensor's principal value of largest size. A coupling is the size of eQVzz/h, for the isotope's tabulated quadrupole moment Q (Stone, IAEA, INDC(NDS)-0833, 2021).", "The gradients are those of the magnetic state, whose order, uneven filling of the orbitals or slight distortion can give a site a gradient or an asymmetry that the structure's symmetry forbids. Where it makes a site's atoms differ, the largest is given. An NQR line leaves out the hyperfine field of that order, which would split it.", "The remaining notes are on the crystal's structure and ground state.", "r²SCAN can give a metal moments that are too large, or that the real one lacks, and can choose the wrong order."], "caution": "Some of these results are doubtful; see the notes after them.", "structure": {"origin_choice": 2, "cell": {"a": 3.859, "c": 5.981}, "sites": [["Mn", "2a", 0.75, 0.25, 0], ["Al", "2c", 0.25, 0.25, 0.2997], ["Ge", "2c", 0.25, 0.25, 0.7182]], "relaxed_in": "r²SCAN", "starting_structure": "a measured one from the Crystallography Open Database"}, "values": {"sites": {"Mn": {"Vzz_1e21_V_per_m2": 1.24, "asymmetry": 0.0, "isotope": "55Mn", "quadrupole_coupling_size_MHz": 9.86, "highest_NQR_line_MHz": 2.96}, "Al": {"Vzz_1e21_V_per_m2": -2.4, "asymmetry": 0.0, "Vzz_axis": "along c (towards a neighbouring Ge)", "isotope": "27Al", "quadrupole_coupling_size_MHz": 8.49, "highest_NQR_line_MHz": 2.55}, "Ge": {"Vzz_1e21_V_per_m2": -7.88, "asymmetry": 0.0, "isotope": "73Ge", "quadrupole_coupling_size_MHz": 37.4, "highest_NQR_line_MHz": 6.23}}}, "ground_state": {"method": "r²SCAN", "program": "dft", "energy_above_hull_meV_per_atom": 20, "magnetic_order": "ferromagnetic"}, "notes_on_the_results": {"notes": ["By Löwdin's projections, Al's p orbital along the axis of Vzz holds 0.79 electrons, and the two across it 0.65 each on average. These counts move charge from anions to cations, so they compare only between sites with like neighbours, and to about 0.03 electron. So small an imbalance says little about the gradient.", "At Mn and Ge, a coarser mesh of k-points may change the gradient by up to a quarter, or by 0.04 × 10²¹ V/m² where it is small."]}, "run_times": {"this_property": ["r²SCAN single point with electric field gradients, 2 runs (6 atoms, spin-polarised): 18 s (2,016 k-points) and 31 s (4,356 k-points) on 16 vCPUs (Intel Xeon).", "r²SCAN single point (6 atoms, 1,296 k-points, spin-polarised): 24 s on 4 vCPUs (AMD EPYC).", "Together these used 15 vCPU-minutes."]}}